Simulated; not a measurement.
{"property": "capture of carriers at a defect's level", "host": "β-Si₃N₄", "formula": "Si3N4", "space_group": "P6_3/m", "defect": "Ti on a site of Si next to a vacancy of N", "symbol": "Ti_Si–v_N", "level": "(+3/+2)", "lies_on": "site 1 of N's 2 kinds (3 Si at a mean 1.73 Å in the crystal)", "method": "Every value is calculated by DFT, and not measured, in our plane-wave PAW DFT code. Each is under its method's name: the screened hybrid HSE06; DD-r²SCAN, which is r²SCAN with a share of 1/ε∞ = 0.248 of unscreened exact exchange; the middle-range hybrid HISS; or plain r²SCAN, whose gap is too narrow. The cell has 168 sites, on r²SCAN's lattice, with one mean-value k-point and smooth cutoffs centred on 480 eV (HSE06 and HISS) and 510 eV (DD-r²SCAN and r²SCAN). Each charge's start came from a search of many sites, shapes and spins in r²SCAN and HSE06, on an earlier build. HSE06 relaxed those starts. To find two states that a downhill path joins, one charge's structure is then given the other charge and relaxed. Each method relaxed both states at those spins, and followed each along the line through the minima, with closed shells kept unpolarised. Lower electronic states were searched for at both minima's structures, and not at the other points. The points take a looser SCF tolerance than the default, which moved a test's energy by under 0.2 meV. Where the carrier leaves its orbital on the defect, the difference of the two curves is extended as a straight line. Levels have Kumagai and Oba's correction (Phys. Rev. B 89, 195205), and count from that method's own band edges. The ions beyond the cell are added, as a second vibration that a point charge displaces, to the relaxation energies, Huang–Rhys factors, light, barriers and cross-sections. Cross-sections follow Alkauskas, Yan and Van de Walle (Phys. Rev. B 90, 075202), on each method's anharmonic curves. All take HSE06's electron–phonon coupling with the bands within 26 meV of the edge, uncorrected for the cell's charge, and a point charge's Sommerfeld factor at HSE06's harmonic mean mass. That analysis is by our own code. There is no spin–orbit coupling, dispersion term, vibrational entropy or narrowing of the gap by vibrations.", "lab_check": {"result": "This kind missed most of the marks that were set before it was compared with measurements. Only its levels passed. The figures are HSE06's, mostly for Si, Ge and GaN, and no gate oxide or silicon nitride was checked.", "levels": "Passed in HSE06 and DD-r²SCAN, and missed in the other two. 55 of 57 were found, and missed by 0.13 eV on average (10% of the gap), and by up to 0.67. DD-r²SCAN's missed by 0.13, HISS's by 0.18 and r²SCAN's by 0.28. Differences within a host missed by 0.14 eV, which is 90% of their mean size, though those over 0.2 eV had the right sign in 93% of pairs. The only three in oxides (Ga₂O₃ and ZnO) were all about 0.4 eV too shallow (34 to 71% of their depth). HSE06's gaps of GaN and AlN are 8% too narrow, and the other hybrids' 5 to 16% too wide. Oxides' gaps may be further off.", "relaxation_energies": "Missed. 20 were too large by 0.17 eV on average (53% of the measured mean), as an offset and not a factor, and the other hybrids' were larger still. In GaN about 0.07 eV of that comes from how the measured ones are defined. Changes within a host were good to 28%, and those over 0.1 eV had the right sign in 96% of pairs. Ten phonon energies were 37% too low, largely as they leave out the ions beyond the cell.", "light": "Missed. All 16 energies were too low, by 0.45 eV on average (17%; DD-r²SCAN's missed by 12% and HISS's by 11%) and by up to 1.3 in ZnO, though changes over 0.2 eV within a host all had the right sign. Ten widths in GaN were within 11% on average, but their order was unreliable.", "cross_sections": "Missed badly. 30 of 44 got a value. The 16 that release under three times their relaxation energy were off by a median factor of 10, and by up to 10⁵. The other 14 were off by a median factor of about 6,000, and by up to 10¹⁰ or more, nearly all too low, as were all 7 at attractive centres.", "barriers": "Missed. The cross-sections' own had a value for only 11, which missed by 0.02 eV on average, or as much as their size. Of the 16 classical barriers on the curves, 8 were under 0.1 eV, and the rest were 0.12 to 2.3 eV. So a high barrier or a small cross-section here doesn't show that the real capture is slow."}, "known_error": "A random sample, of 69 levels of 25 defects, was repeated in HSE06 in a cell about twice as large, at one k-point. In gaps over 2 eV the levels moved by 0.3% of the gap on average, the relaxation energies by 1.5% of their mean and the barriers by 5% of theirs. In narrower gaps those were 1.3%, 7% and 27%, the last mostly in a few cases. Cross-sections typically moved under twofold, but at worst by over 10⁵ (in Ge). By the later, fuller set of those repeats, about one in nine distances between the minima, and one in seven Huang–Rhys factors, moved by 10% or more. Searching 26 crossings in all coordinates changed their barriers by about 20% of their mean, and lowered 5 by over 0.1 eV. In a small cell, VASP's HSE06 repeated 172 sums of the two relaxation energies to 0.3% of their mean in the wider gaps, and to 0.5% in the narrower. In one more it ended in another electronic state, and was 55% higher. A barrier that rests on an extended curve is rough. Searching 61 defects again, with three times the random moves, found a lower state at 7 of their 183 stable charges (4%).", "definitions": "Q is the mass-weighted distance along the straight line from the higher charge's minimum (x = 0) to the lower's (x = 1). A charge's relaxation energy is its energy at the other's structure above its own minimum. Its phonon energy is from the cell's curvature along Q about that minimum, and its Huang–Rhys factor counts the phonons in its relaxation. A barrier on the curves is the least classical energy at which the two states meet, with the carrier at its band's edge. Tunnelling or a crossing off the line can make a real activation energy far lower, and a repulsive centre's field adds to it. Marcus's is (released − λ)²/4λ, for the mean relaxation energy λ, where the two are within twofold. A capture is inverted if it releases more than the final charge's relaxation energy. Light's energies are vertical ones, between the level and that band's edge. They're given where they lie in the gap and both charges keep the carrier on the defect, and don't show that it glows. A width is at half height, for a Gaussian. It takes one vibration along the line for all those in the cell, and so is narrower than they would give wherever soft and stiff ones both take part. A cross-section is for direct capture by many phonons alone, into one final structure, and is the coefficient over √(3kT/m), with the density-of-states mass. It leaves out capture through excited or hydrogen-like states, other vibrations, Auger capture and light, so a real one can be far larger. The carrier is taken to be in its band, though many oxides trap holes by themselves. A host's atom between the sites, with an empty site beside it, has sometimes just swung aside by about 1 Å, with its bonds whole. A small v is a vacancy.", "notes_with_values_in_HSE06_unless_they_name_another_method": ["Some of these results are doubtful; see the notes after them."], "band_gap_eV": {"HSE06": 5.77, "DD-r²SCAN": 6.95, "HISS": 6.62, "r²SCAN": 4.99}, "level_above_valence_band_eV": {"HSE06": 0.36, "DD-r²SCAN": 0.78, "HISS": 0.78, "r²SCAN": -0.31}, "distance_between_the_minima_u½Å": {"HSE06": 3.49, "DD-r²SCAN": 3.21, "HISS": 3.14, "r²SCAN": 3.5}, "longest_move_of_an_atom_Å": {"HSE06": 0.59, "DD-r²SCAN": 0.55, "HISS": 0.53, "r²SCAN": 0.56}, "part_of_each_relaxation_energy_from_ions_beyond_the_cell_eV": 0.21, "states": [{"charge": 3, "net_spin_μB": 0, "structure_in_HSE06": "One Ti lies on a 4-fold site of Si, with 3 N at 1.82 to 1.86 Å. A 3-fold site of N is empty, 1.61 Å from the Ti.", "relaxation_is_a_rough_one_from_an_extended_curve_in": "r²SCAN", "relaxation_energy_eV": {"HSE06": 1.37, "DD-r²SCAN": 1.41, "HISS": 1.48, "r²SCAN": 1.2}, "phonon_energy_meV": {"HSE06": 28, "DD-r²SCAN": 31, "HISS": 32, "r²SCAN": 27}, "Huang_Rhys_factor": {"HSE06": 42.0, "DD-r²SCAN": 41.0, "HISS": 41.0, "r²SCAN": 38.0}}, {"charge": 2, "net_spin_μB": 1, "structure_in_HSE06": "One Ti lies on a 4-fold site of Si, with 3 N at 1.84 to 1.89 Å. A 3-fold site of N is empty, 1.57 Å from the Ti.", "relaxation_energy_eV": {"HSE06": 1.07, "DD-r²SCAN": 0.99, "HISS": 0.86, "r²SCAN": 1.17}, "phonon_energy_meV": {"HSE06": 36, "DD-r²SCAN": 37, "HISS": 37, "r²SCAN": 35}, "Huang_Rhys_factor": {"HSE06": 25.0, "DD-r²SCAN": 23.0, "HISS": 19.0, "r²SCAN": 30.0}}], "electron_capture": {"reaction": "Ti_Si–v_N(+3) + e⁻ → Ti_Si–v_N(+2)", "centre": "attractive", "energy_released_eV": {"HSE06": 5.41, "DD-r²SCAN": 6.17, "HISS": 5.85, "r²SCAN": 5.3}, "barrier_rests_on_an_extended_curve_in": "r²SCAN", "barrier_on_the_curves_eV": {"HSE06": "not found, as the level stops moving", "DD-r²SCAN": "not found, as the level stops moving", "HISS": "not found, as the level stops moving", "r²SCAN": "over 2.5"}, "Marcus's_barrier_eV": {"HSE06": "over 2.5", "DD-r²SCAN": "over 2.5", "HISS": "over 2.5", "r²SCAN": "over 2.5"}, "emitted_light_eV": {"HSE06": 4.33, "DD-r²SCAN": 5.18, "HISS": 4.99, "r²SCAN": 4.12}, "its_width_at_0_K_eV": {"HSE06": 0.44, "DD-r²SCAN": 0.44, "HISS": 0.43, "r²SCAN": 0.46}, "doubts_on_the_cross_section": "An attractive centre often captures much faster through its hydrogen-like states.", "direct_multiphonon_cross_section_at_300_K_cm²": {"r²SCAN": "under 1e-24"}, "in_HSE06": {"coupling_eV_per_u½Å": 0.0076, "coupling_taken_at": "Ti_Si–v_N(+2)", "Sommerfeld_factor_at_300_K": 43.0}}, "hole_capture": {"reaction": "Ti_Si–v_N(+2) + h⁺ → Ti_Si–v_N(+3)", "centre": "repulsive", "energy_released_eV": {"HSE06": 0.36, "DD-r²SCAN": 0.78, "HISS": 0.78, "r²SCAN": -0.31}, "barrier_on_the_curves_eV": {"DD-r²SCAN": 0.08, "HISS": 0.08}, "Marcus's_barrier_eV": {"HSE06": 0.15, "DD-r²SCAN": 0.04, "HISS": 0.03, "r²SCAN": 0.47}, "absorbed_light_that_frees_the_carrier_eV": {"HSE06": 1.43, "DD-r²SCAN": 1.77, "HISS": 1.64, "r²SCAN": 0.87}, "doubts_on_the_cross_section": "With the coupling at Ti_Si–v_N(+2) instead, HSE06 gives 1.1e-23 cm². A point charge overstates the repulsion of so heavy or weakly screened a carrier.", "direct_multiphonon_cross_section_at_300_K_cm²": {"HSE06": "under 1e-24", "DD-r²SCAN": 5.4e-24, "HISS": 4e-24, "r²SCAN": "under 1e-24"}, "in_HSE06": {"coupling_eV_per_u½Å": 0.0044, "coupling_taken_at": "Ti_Si–v_N(+3)", "Sommerfeld_factor_at_300_K": 2.1e-07}}, "agreement_between_methods": {"the_level_lies": {"in the gap's lower half": "HSE06, DD-r²SCAN and HISS", "outside the gap": "r²SCAN"}, "the_electron's_capture_is": {"inverted": "HSE06, DD-r²SCAN, HISS and r²SCAN"}, "the_hole's_capture_is": {"not inverted": "HSE06, DD-r²SCAN, HISS and r²SCAN"}, "range_of_λ_among_the_hybrids_as_percent_of_its_mean": 4}, "atoms_in_HSE06": {"orbital_that_takes_the_carrier": "By Löwdin's projections at x = 0.4 and one k-point, which can make like atoms differ, it has 59% on Ti1 (mostly d) and 11% on Si1 (mostly p), and 1% on the half of the atoms that is furthest from the defect.", "bonds_and_near_distances_that_change_most_Å_from_+3_to_+2": ["Si2–Si1 4.393 → 3.705", "Si1–Ti1 3.558 → 2.977", "Si2–Ti1 3.697 → 3.505", "N4–Ti1 2.961 → 2.867", "Si1–N6 1.658 → 1.690", "Si1–N5 1.658 → 1.690", "N3–Ti1 1.865 → 1.895", "Si1–N4 1.676 → 1.706", "Si3–N4 1.800 → 1.773"], "shortest_distances_between_a_vacancy's_neighbours_Å": ["Si–Ti 3.56 → 2.98 (3.00 in the perfect crystal)", "Si–Ti 3.70 → 3.50 (3.00 in the perfect crystal)", "Si–Si 4.39 → 3.71 (3.00 in the perfect crystal)"], "columns": "atom | place at x = 0, in Å from the defect's middle | move to x = 1, in Å | moments at x = 0 and 1, in μB | Bader charges likewise", "nearest_atoms": ["Ti1 | -0.61 0.52 0.00 | 0.06 0.00 0.00 | 0.00 0.32 | 2.09 1.99", "N1 | -0.80 1.54 -1.50 | 0.03 0.00 -0.02 | 0.00 0.00 | -2.02 -2.06", "N2 | -0.80 1.54 1.50 | 0.03 0.00 0.02 | 0.00 0.00 | -2.02 -2.06", "N3 | -2.14 -0.56 0.00 | 0.03 -0.01 0.00 | 0.00 -0.01 | -2.06 -2.10", "Si1 | 2.94 0.48 0.00 | -0.54 -0.24 0.00 | 0.00 0.28 | 3.07 2.58", "Si2 | 0.33 -3.06 0.00 | 0.04 0.20 0.00 | 0.00 0.05 | 3.07 3.05", "N4 | 2.02 1.87 0.00 | -0.05 0.01 0.00 | 0.00 0.09 | -2.37 -2.37", "N5 | 3.14 -0.25 1.47 | -0.06 -0.03 -0.02 | 0.00 0.04 | -2.38 -2.38", "N6 | 3.14 -0.26 -1.48 | -0.06 -0.03 0.02 | 0.00 0.04 | -2.38 -2.38", "Si3 | 1.98 2.88 1.49 | 0.00 -0.02 -0.01 | 0.00 0.01 | 3.19 3.19", "N7 | 5.38 -0.43 0.00 | 0.07 -0.06 0.00 | 0.00 0.00 | -2.37 -2.39"]}, "curves_in_HSE06": {"columns": "x | Q in u½Å | the cell's energy in eV above its own minimum, of Ti_Si–v_N(+3) | of Ti_Si–v_N(+2). Brackets mark a point that the curve leaves out, as one charge's electrons are changing their state there or before it, and a dash one that wasn't obtained.", "points": ["-1.29 | -4.50 | 2.617 | –", "-0.99 | -3.44 | 1.429 | (2.633)", "-0.68 | -2.39 | 0.634 | 2.039", "-0.35 | -1.22 | 0.153 | 1.348", "0.00 | 0.00 | 0.000 | 0.868", "0.20 | 0.70 | 0.046 | 0.651", "0.40 | 1.39 | 0.182 | 0.442", "0.60 | 2.09 | 0.412 | 0.236", "0.80 | 2.79 | 0.739 | 0.069", "1.00 | 3.49 | 1.162 | 0.000", "1.29 | 4.51 | (1.870) | 0.193", "1.51 | 5.27 | (2.317) | 0.613", "1.76 | 6.14 | – | 1.322", "2.27 | 7.92 | – | 3.265"]}, "host_crystal": {"primitive_cell_Å": ["0.0000 0.0000 -2.9061", "3.8027 -6.5865 0.0000", "-7.6055 0.0000 0.0000"], "supercell_matrix": [[0, 2, 1], [0, 1, -1], [-4, -1, 0]], "nearest_image_Å": 13.2, "means_over_directions_in_r²SCAN": {"optical_permittivity": 4.02, "static_permittivity": 7.75, "mean_longitudinal_optical_phonon_meV": 130}, "masses_of_one_band_and_valley_in_HSE06": {"electron": {"density_of_states": 0.71, "harmonic_mean": 0.47}, "hole": {"density_of_states": 1.0, "harmonic_mean": 0.96}}}, "notes_on_the_results": {"notes_with_values_in_HSE06_unless_they_name_another_method": ["This Ti_Si–v_N(+3) lies 0.26 eV above the lowest that was found at that charge, and so is metastable. The level between the two charges' lowest states is at 0.63 eV from the valence band's edge.", "Ti_Si–v_N(+2) is never the lowest charge (a negative U), by at least 0.30 eV: +3 and +1 are equal at 0.33 eV from the valence band's edge.", "In HSE06, DD-r²SCAN and HISS the level stops moving along the line before it reaches the conduction band. An excited state, which an extended curve may follow, or other motions could still take it there, so this doesn't show that electrons are captured slowly.", "In r²SCAN the level lies outside the gap, so one of the two charges would give up its carrier to a band."]}, "run_times": ["HSE06 relaxation and search for lower electronic states in our DFT code, 4 runs (167 atoms): 20 to 33 s each on one H100.", "HSE06 in our DFT code: both charges' relaxations, the points of both curves, and the searches for lower electronic states (167 atoms): 149 s on one H100.", "HSE06 relaxation of the perfect supercell, and band edges in the primitive cell, in our DFT code (168 atoms): 27 s on one H200.", "HSE06 electron–phonon couplings with the band edges in our DFT code (167 atoms): 112 s on one H100.", "DD-r²SCAN in our DFT code: both charges' relaxations, the points of both curves, and the searches for lower electronic states (167 atoms): 166 s on one H100.", "DD-r²SCAN relaxation of the perfect supercell, and band edges in the primitive cell, in our DFT code (168 atoms): 17 s on one H200.", "HISS in our DFT code: both charges' relaxations, the points of both curves, and the searches for lower electronic states (167 atoms): 193 s on one H100.", "HISS relaxation of the perfect supercell, and band edges in the primitive cell, in our DFT code (168 atoms): 37 s on one H200.", "r²SCAN in our DFT code: both charges' relaxations, the points of both curves, and the searches for lower electronic states (167 atoms): 611 s on 32 vCPUs (AMD EPYC 9755).", "r²SCAN relaxation of the perfect supercell, and band edges in the primitive cell, in our DFT code (168 atoms): 12 s on 32 vCPUs (AMD EPYC)."]}